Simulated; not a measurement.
{"formula": "NiRuIn2", "space_group": "P4/mmm", "property": "band gap", "method": {"name": "HSE06, without phonons or spin–orbit coupling", "program": "dft", "known_error": "In our tests HSE06 closed several narrow gaps, of up to 0.3 eV, and an optical one of 0.75 eV. A zero can also be false where the real crystal has a lower symmetry."}, "values": {"band_gap_eV": 0.0, "band_gap_with_spin_orbit_eV": null}, "structure": {"cell": {"a": 4.43, "c": 3.231}, "sites": [["Ni", "1a", 0, 0, 0], ["Ru", "1c", 0.5, 0.5, 0], ["In", "2e", 0, 0.5, 0.5]], "relaxed_in": "r²SCAN", "starting_structure": "a calculated one from the Alexandria database"}, "ground_state": {"method": "r²SCAN", "program": "dft", "energy_above_hull_meV_per_atom": 104, "band_gap_eV": 0.0, "magnetic_order": "none"}, "notes_on_the_results": {"notes": ["HSE06 with spin–orbit coupling wasn't run, since so plain a metal would have no gap with it either."]}, "run_times": {"this_property": ["HSE06 single point with band energies (4 atoms, 250 k-points, bands at 7 k-points): 17 s on 16 vCPUs (Intel Xeon)."]}}